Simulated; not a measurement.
{"material": "amorphous Si₅₇B₂₅P₁₈ oxide", "nominal_atomic_percent": {"B": 8.43, "O": 66.27, "P": 6.07, "Si": 19.22}, "how_its_cells_were_made": "The learned potential PET-MAD-S 1.6 cooled 6 melts of about 99 atoms (starting temperature 4400 to 4500 K) at 120 K/ps, with its pressure corrected to DFT's, to 45% of their starting temperature, and then to 300 K in a few ps. VASP, in r²SCAN+rVV10 without spin, then relaxed each glass's atoms and volume at 0 K. Springs kept the hot anions from pairing. So fast a quench leaves more disorder than a real glass has, and the composition may really crystallise or unmix.", "cell": "Number 2 of 6. One cell's values scatter about the glass's.", "atoms_in_the_cell": {"B": 8, "O": 65, "P": 6, "Si": 19}, "structure": {"method": "A learned potential's quench, last relaxed in r²SCAN+rVV10 by our DFT code.", "cubic_cell_side_angstrom": 11.094, "positions_angstrom": {"B": [[9.73, 0.81, 10.1], [8.8, 8.43, 4.36], [8.18, 8.38, 2.06], [4.21, 8.11, 9.3], [3.57, 10.77, 2.05], [2.57, 3.54, 8.23], [0.05, 10.8, 0.75], [4.6, 1.75, 3.03]], "O": [[9.22, 7.45, 1.97], [1.17, 7.85, 1.6], [3.23, 9.75, 6.3], [1.14, 9.89, 4.64], [1.79, 5.25, 10.46], [5.9, 1.33, 3.07], [4.46, 7.54, 1.17], [7.24, 7.21, 7.11], [10.42, 5.14, 2.55], [8.59, 1.88, 3.02], [9.8, 9.04, 5.08], [2.59, 9.86, 2.18], [7.33, 0.66, 1.01], [10.67, 4.24, 9.31], [4.81, 6.79, 6.1], [10.48, 6.07, 0.09], [10.69, 0.42, 9.02], [2.44, 3.56, 5.08], [5.41, 7.43, 3.57], [8.26, 5.18, 0.97], [5.25, 7.89, 8.5], [0.29, 3.63, 0.66], [6.02, 4.67, 10.63], [5.87, 2.7, 8.79], [3.01, 7.91, 4.5], [3.17, 7.3, 9.45], [3.81, 5.45, 4.03], [6.88, 7.88, 1.61], [4.28, 0.69, 7.72], [0.08, 10.23, 2.04], [4.22, 3.03, 3.21], [2.48, 1.12, 5.86], [9.8, 7.23, 7.18], [10.91, 4.75, 5.99], [1.12, 10.09, 0.11], [1.78, 10.91, 8.11], [8.18, 9.03, 3.32], [8.45, 5.05, 6.35], [9.23, 2.09, 9.85], [6.74, 3.12, 1.48], [8.56, 10.94, 10.03], [0.13, 2.1, 5.36], [5.74, 5.27, 8.09], [8.47, 9.47, 0.96], [1.63, 2.94, 7.46], [11.01, 2.55, 2.95], [1.21, 8.01, 6.4], [3.29, 2.74, 9.11], [4.74, 0.76, 10.22], [3.61, 0.78, 2.8], [9.51, 3.04, 7.34], [10.33, 0.64, 0.3], [10.82, 10.79, 6.66], [4.59, 10.5, 1.12], [1.9, 4.28, 2.62], [8.46, 7.18, 4.81], [9.1, 3.19, 4.92], [8.01, 4.24, 9.06], [5.89, 5.6, 1.99], [6.42, 9.97, 10.64], [9.96, 0.38, 4.26], [0.85, 6.63, 8.54], [0.05, 9.11, 8.47], [4.12, 9.41, 9.94], [2.84, 4.89, 8.16]], "P": [[7.79, 10.56, 0.2], [4.93, 10.42, 10.74], [0.27, 10.58, 8.08], [1.29, 9.29, 1.52], [9.64, 4.03, 6.12], [5.59, 7.15, 2.02]], "Si": [[1.55, 2.5, 5.89], [5.74, 6.75, 7.43], [6.76, 4.65, 0.99], [9.97, 2.01, 4.08], [0.36, 3.91, 2.25], [0.18, 7.68, 7.58], [9.37, 3.38, 8.93], [2.22, 6.03, 9.13], [3.06, 4.07, 3.7], [2.98, 0.11, 6.96], [4.55, 1.78, 8.91], [0.24, 4.81, 10.67], [6.41, 4.22, 9.13], [9.59, 6.0, 1.44], [4.25, 6.87, 4.58], [8.55, 6.68, 6.34], [10.72, 10.34, 5.05], [2.15, 8.88, 5.42], [7.23, 1.8, 2.26]]}}, "density": {"method": "The volume that VASP's r²SCAN+rVV10 gave after the learned potential's quench.", "known_error": "It was 4% from the measured density (root mean square) in 45 oxide glasses and dense films.", "g_per_cm3": 2.25}, "thermal_conductivity": {"method": "Calculated by the harmonic theory of Allen and Feldman, in r²SCAN+rVV10 without spin, by our plane-wave PAW DFT code. That relaxed the cell's atoms again at its volume, to 0.003 eV/Å, and found its force constants by perturbation theory, at 500 eV and Γ. They were interpolated to 4×4×4 wavevectors, with the long-ranged forces of the Born charges. A mode's diffusivity sums its couplings to the others by the heat flux, and we gave that sum's delta function a Gaussian's standard deviation of 1.7 meV, which is four spacings of the lower half of the modes. The modes have Bose–Einstein statistics, and the structure is frozen at every temperature. Anharmonicity, the long free paths of sound waves, any electrons' heat and a film's interfaces are left out.", "known_error": "It usually reads low, and it failed its check on films. For about 55 bulk oxide glasses at room temperature, it gave a median 0.8 of the measured value, and 0.65 to 1.1 for eight in ten. About a quarter of those were measured as diffusivities, which we multiplied by our own heat capacities. For 19 oxide and nitride films the median was 0.8 too, but that range was 0.5 to 1.6, and it predicted the changes between one laboratory's films no better than assuming none. In–Zn and In–Ga–Zn oxides read 0.45 to 0.75, and no oxide of Hf or Zr could be checked. Other temperatures are nearly unchecked, and the cold values can be much lower still, as Si₃N₄'s was at 100 K.", "at_300_k_w_per_m_k": 0.88, "along_x_y_and_z_at_300_k_w_per_m_k": [0.906, 0.948, 0.786], "by_temperature_w_per_m_k": {"100 K": 0.445, "150 K": 0.612, "200 K": 0.73, "250 K": 0.815, "300 K": 0.88, "400 K": 0.971, "500 K": 1.03, "600 K": 1.07}}, "dielectric_response": {"method": "Perturbation theory in r²SCAN+rVV10 by our DFT code, on a shifted 2×2×2 mesh, with the ions' part from the harmonic modes at Γ. One soft mode can dominate that part in a cell.", "known_error": "These weren't themselves checked against measurements. In 356 oxide cells both constants were a median 2% above those of a method in VASP, whose static constant erred by about 25% against measured oxides. That one was 1.6 to 1.8 times too high for five of nine films with much La or Zr, and only 0.4 to 0.6 of the four highest measured constants, those of Nb₂O₅, SrTa₂O₆, LaLuO₃ and a bismuth borate.", "electronic_dielectric_constant": 2.2, "static_dielectric_constant": 4.16, "mean_born_charges_e": {"B": 2.4, "O": -1.59, "P": 3.5, "Si": 3.33}}, "run_times": ["r²SCAN+rVV10 relaxation, perturbation theory with a field and Allen–Feldman sums in our DFT code (98 atoms): 424 s on 16 vCPUs (AMD EPYC)."]}